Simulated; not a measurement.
{"formula": "NiIrPt2", "space_group": "R3m", "property": "magnetic moments under pressure", "method": {"name": "r²SCAN, from cells of slightly less and more volume with the shape and atoms relaxed, at 0 K", "program": "dft", "known_error": "In our tests of r²SCAN on three strongly magnetic metals, the net moment's fall with pressure was within 12% of the measured one in two of them, but three times too small in YFe₂, and in 29 crystals whose d ln m/d ln V was 1 or more, another meta-GGA found no magnetic order in half, and typically differed by a factor of two in the rest."}, "notes": ["The values leave out spin–orbit coupling.", "The remaining notes are on the crystal's structure and ground state.", "r²SCAN can give a metal moments that are too large, or that the real one lacks, and can choose the wrong order."], "values": {"log_moment_slope_with_log_volume": 3.01, "hydrostatic_bulk_modulus_GPa": 262}, "structure": {"cell": {"a": 2.721, "c": 26.308}, "sites": [["Ni", "3a", 0, 0, 0], ["Ir", "3a", 0, 0, 0.2576], ["Pt", "3a", 0, 0, 0.5035], ["Pt", "3a", 0, 0, 0.7457]], "relaxed_in": "r²SCAN", "starting_structure": "a calculated one from the Alexandria database"}, "ground_state": {"method": "r²SCAN", "program": "dft", "energy_above_hull_meV_per_atom": 83, "magnetic_order": "antiferromagnetic"}, "notes_on_the_results": {"notes": ["With 2% less and more volume (steps of 0.02 in ln V), and the shape and atoms relaxed, in the same magnetic order, the pressure changes by +5.52 and −4.96 GPa, which is a bulk modulus of 262 GPa. Each 1% of volume changes a by 0.29% and c by 0.41%.", "The integral of the spin density's size, which is 0.37 μB per atom, changes by −6.24% when squeezed and by +5.82% when stretched, so d ln m/d ln V is 3.01."]}, "run_times": {"this_property": ["r²SCAN relaxation in a fixed cell, 5 runs (8 atoms, 841 k-points, spin-polarised): from 12 s to 26 s (both of those: 2 steps) on 16 vCPUs, summing to 1.7 min."]}}